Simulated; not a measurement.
{"material": "amorphous SiO₂/largely crystalline HfO₂ with an oxide layer of 50% Mo and 50% Pm", "family": "dipole layers between amorphous silica and largely crystalline hafnia", "design": {"dopant": "Mo", "codopant": "Pm", "share": 50}, "added_cations_1e14_per_cm2": {"Mo": 3.63, "Pm": 3.63}, "method": "Learned potentials made this structure. NEP89 quenched the two films, and PET-MAD relaxed them, and then, with every mass set to 25 u, melted the middle of the stack at 5000 K, held it at 3200 K for 4.5 ps, cooled it to 1400 K in 9 ps and then to 100 K, and relaxed it. r²SCAN in our DFT code at 500 eV (PAW, Γ point, dipole correction) then relaxed it for up to 12 steps, towards 0.12 eV/Å. Atoms tagged 0 stayed where the potentials put them, and those tagged 2 moved as one body. The undoped stacks' and crystalline oxides' values were calculated beforehand in our DFT code, with the same PAW files. A threshold shift is the vacuum step of a blank, which is the same stack with a layer of HfO₂, less this stack's. The learned potential is poor for open 4f shells, so it melted La in place of Pm, and only the DFT relaxation tells the two apart. There Pm is trivalent, with its 4f electrons held in the core, so their levels are left out of the gap.", "check_against_measurements": "This method missed its check: for six elements, differences between mean shifts were 0.32 V off, where 0.25 was allowed and predicting no change gives 0.44. That supports a large change's direction, and not its size. The other quantities are unchecked. No measured shift was compared for Mo. No measured shift was compared for Pm.", "limits": "There is no silicon channel, gate metal or fixed charge, and the layer was put at the interface by hand. The potentials have no explicit long-range electrostatics. PET-MAD's energies favour large dipoles more than r²SCAN's do, so it probably exaggerates differences between layers. The slab's free faces can set its gap. The melt's height is fixed by an assumed volume for each oxide, which the added thickness mostly repeats.", "note": "This is one small glass. Its step scatters from glass to glass by 0.6 to 1.2 V, depending on the layer, so only the mean of many is a prediction. A state's shares are as our DFT code divides it among the atoms, and another division would give other shares.", "caution": "Some of these results are doubtful; see the notes after them.", "zero_of_the_shifts": "The blank only adds HfO₂ to HfO₂, which should shift nothing, yet its vacuum step lies 0.26 ± 0.05 V from that of the stack with no layer, for an unknown cause. So the zero of these shifts is unsure by about that much, and those from the blank were mostly more negative than the measured ones.", "threshold_shift_of_all_cells_V": {"mean": -0.366, "standard_error": 0.074, "cells": 124, "mean_from_the_stack_with_no_layer": -0.095}, "r2SCAN": {"vacuum_step_hafnia_less_silica_eV": -1.801, "slab_gap_eV": 2.028, "highest_filled_state_shares": {"O": 0.94, "Si": 0.03, "Hf": 0.02, "Pm": 0.01, "Mo": 0.0}, "lowest_empty_state_shares": {"O": 0.37, "Si": 0.01, "Hf": 0.03, "Pm": 0.02, "Mo": 0.58}, "threshold_shift_V": 0.121, "largest_force_left_eV_per_angstrom": 0.297, "dopants": {"Mo": {"effective_coordination_number": 4.2, "oxygen_bond_angstrom": 1.803, "share_of_its_oxygens_on_Si": 0.21, "share_of_its_oxygens_on_Hf": 0.53}, "Pm": {"effective_coordination_number": 5.53, "oxygen_bond_angstrom": 2.359, "share_of_its_oxygens_on_Si": 0.45, "share_of_its_oxygens_on_Hf": 0.5}}, "Si_O_Si_bridges": 41, "oxygens_on_one_Si": 14, "O_O_bonds": 0}, "structure_from_the_learned_potentials": {"cell_angstrom": [10.5, 10.5, 30.0], "elements": "O O Si O O Si O Si Si O O O Si O O O O O O O O O O Si O O O O O Si Si O Si Si O O O O Si O O O O Si Si O Si Si Si O O Si Si O Si O O O Si O O O Si O Si O O Si O O O Si O O Hf O O O Hf O Hf O O O O O O Hf O O Hf O O O O O Hf O Hf O Hf O Hf O Hf Hf O Hf Hf Hf O Hf O O Hf O O Hf O Hf O Hf O O O O O O O O Hf Hf O Hf O O O O Hf O Hf O O O O O O Pm O O O O Mo Pm O Mo O O O O Mo Mo O Pm O Pm O O O O", "tags": "10111001000001111011110001100110010111100010001010000010110100100001101012122121121112211211112112221122221222212121212211221221111211122221121211111111111111111111111111", "positions_angstrom": [[6.83, 7.835, 11.263], [4.267, 9.809, 8.707], [2.695, 10.399, 14.741], [9.328, 6.935, 14.541], [2.218, 2.861, 11.694], [1.011, 0.326, 6.66], [6.202, 9.382, 6.787], [7.977, 0.208, 12.197], [4.406, 6.244, 7.128], [1.91, 1.123, 5.558], [3.037, 5.492, 7.519], [6.726, 3.792, 5.099], [10.164, 8.204, 6.547], [1.075, 6.517, 10.001], [0.353, 1.722, 10.321], [4.107, 0.186, 14.02], [9.543, 3.92, 10.795], [7.624, 4.59, 7.517], [2.307, 9.338, 10.394], [4.819, 3.63, 11.928], [1.786, 1.212, 14.584], [2.91, 1.323, 9.745], [8.337, 10.475, 7.777], [10.288, 6.881, 9.088], [7.386, 8.302, 8.826], [1.864, 3.758, 9.258], [8.516, 9.663, 11.055], [5.408, 3.419, 7.381], [9.9, 5.67, 8.083], [5.437, 9.863, 13.593], [6.005, 7.332, 12.519], [10.489, 1.35, 7.365], [3.357, 1.663, 6.085], [3.279, 3.814, 12.452], [8.288, 2.269, 6.445], [1.726, 3.042, 16.546], [2.622, 5.262, 12.367], [5.158, 6.123, 11.78], [8.014, 8.288, 10.323], [9.252, 4.658, 5.595], [2.946, 2.609, 7.366], [0.332, 9.541, 5.934], [6.921, 7.227, 13.847], [2.288, 4.052, 7.694], [7.985, 3.82, 6.127], [8.599, 2.178, 9.081], [9.358, 2.384, 10.491], [4.647, 9.438, 7.166], [2.797, 10.293, 9.236], [0.233, 6.815, 5.912], [1.908, 10.267, 7.884], [6.268, 4.406, 8.37], [8.918, 1.454, 7.684], [4.84, 5.424, 5.763], [1.045, 2.574, 15.067], [10.433, 8.205, 8.161], [7.292, 4.918, 12.401], [6.386, 4.186, 9.97], [7.622, 9.087, 7.44], [9.165, 7.164, 10.257], [4.16, 0.255, 6.313], [5.475, 5.844, 8.337], [1.822, 2.406, 10.189], [4.175, 7.852, 6.919], [10.364, 5.351, 6.55], [8.543, 8.26, 6.388], [1.026, 4.237, 6.693], [6.0, 4.681, 11.493], [4.86, 8.466, 12.871], [4.233, 2.712, 5.169], [8.463, 1.654, 11.659], [5.255, 3.833, 5.784], [7.473, 5.208, 16.387], [6.576, 0.693, 24.841], [6.464, 2.588, 20.774], [6.579, 4.192, 24.851], [1.324, 0.691, 24.841], [8.073, 7.867, 17.044], [2.62, 9.433, 24.472], [6.526, 5.753, 19.096], [7.769, 5.378, 14.436], [9.346, 2.441, 23.082], [5.65, 0.711, 21.181], [0.802, 3.7, 14.019], [7.259, 9.619, 19.077], [9.017, 7.693, 24.893], [6.624, 5.939, 22.889], [7.474, 4.21, 18.002], [2.14, 7.429, 20.22], [6.62, 9.443, 22.884], [7.29, 5.78, 20.926], [0.115, 0.639, 21.145], [5.336, 7.467, 21.285], [7.751, 7.806, 20.763], [6.625, 2.449, 22.887], [8.068, 3.892, 20.804], [7.05, 0.934, 18.053], [1.372, 5.937, 22.889], [2.622, 2.437, 24.475], [6.576, 7.694, 24.842], [6.255, 9.257, 20.791], [0.592, 2.13, 18.793], [7.872, 9.439, 24.467], [4.092, 9.435, 23.082], [10.458, 0.691, 23.367], [7.873, 2.439, 24.471], [5.69, 4.863, 14.54], [7.873, 5.94, 24.474], [2.621, 5.935, 24.477], [10.458, 7.69, 23.368], [3.766, 7.687, 24.899], [8.276, 1.794, 15.037], [3.77, 4.185, 24.901], [9.396, 3.764, 18.595], [5.207, 7.687, 23.371], [3.817, 7.94, 17.454], [4.095, 5.937, 23.088], [8.112, 8.792, 15.337], [1.324, 7.687, 24.844], [10.461, 4.19, 23.372], [10.428, 4.965, 16.66], [1.045, 9.353, 20.627], [9.017, 0.687, 24.892], [9.344, 9.441, 23.076], [10.263, 9.178, 19.009], [3.765, 0.682, 24.895], [1.375, 2.447, 22.888], [10.444, 7.827, 21.324], [6.126, 2.766, 18.808], [10.184, 1.902, 15.727], [0.614, 6.039, 20.597], [5.212, 4.189, 23.375], [10.243, 9.125, 15.531], [9.832, 2.458, 20.36], [1.586, 5.02, 18.915], [4.097, 2.44, 23.088], [1.371, 9.438, 22.885], [9.02, 4.188, 24.895], [5.206, 0.687, 23.369], [5.506, 4.337, 21.219], [8.642, 8.029, 18.917], [1.328, 4.19, 24.85], [8.568, 3.573, 14.285], [9.345, 5.94, 23.085], [6.352, 0.065, 12.426], [8.126, 1.496, 19.785], [6.188, 2.03, 14.63], [0.169, 5.001, 12.273], [4.622, 3.378, 16.616], [2.008, 9.095, 14.105], [3.427, 3.241, 14.013], [0.764, 7.318, 12.784], [4.996, 3.316, 14.964], [4.132, 6.539, 19.571], [6.287, 9.543, 14.913], [0.639, 3.948, 17.794], [7.66, 2.49, 16.861], [2.739, 10.198, 16.387], [8.249, 0.083, 16.563], [0.162, 4.161, 21.219], [3.783, 9.59, 18.01], [0.604, 7.77, 14.525], [8.557, 0.076, 13.739], [2.742, 7.412, 11.327], [2.266, 10.067, 18.993], [0.426, 0.212, 17.268], [4.596, 9.063, 19.57], [5.142, 0.218, 17.611], [1.524, 6.756, 15.494], [9.368, 6.218, 19.597]]}, "structure_after_r2SCAN": {"cell_angstrom": [10.5, 10.5, 30.0], "elements": "O O Si O O Si O Si Si O O O Si O O O O O O O O O O Si O O O O O Si Si O Si Si O O O O Si O O O O Si Si O Si Si Si O O Si Si O Si O O O Si O O O Si O Si O O Si O O O Si O O Hf O O O Hf O Hf O O O O O O Hf O O Hf O O O O O Hf O Hf O Hf O Hf O Hf Hf O Hf Hf Hf O Hf O O Hf O O Hf O Hf O Hf O O O O O O O O Hf Hf O Hf O O O O Hf O Hf O O O O O O Pm O O O O Mo Pm O Mo O O O O Mo Mo O Pm O Pm O O O O", "tags": "10111001000001111011110001100110010111100010001010000010110100100001101012122121121112211211112112221122221222212121212211221221111211122221121211111111111111111111111111", "positions_angstrom": [[6.933, 7.807, 11.388], [4.267, 9.809, 8.707], [2.327, 10.328, 14.356], [9.071, 6.805, 14.45], [2.132, 2.999, 11.64], [1.011, 0.326, 6.66], [6.202, 9.382, 6.787], [7.79, 0.176, 12.056], [4.406, 6.244, 7.128], [1.91, 1.123, 5.558], [3.037, 5.492, 7.519], [6.726, 3.792, 5.099], [10.164, 8.204, 6.547], [1.063, 6.513, 10.035], [0.272, 1.781, 10.409], [3.795, 0.106, 13.726], [9.306, 3.939, 10.825], [7.624, 4.59, 7.517], [2.3, 9.32, 10.379], [4.735, 3.632, 11.933], [1.437, 1.143, 14.1], [2.851, 1.306, 9.79], [8.337, 10.475, 7.777], [10.288, 6.881, 9.088], [7.386, 8.302, 8.826], [1.792, 3.734, 9.231], [8.434, 9.707, 10.916], [5.408, 3.419, 7.381], [9.9, 5.67, 8.083], [5.195, 9.872, 13.361], [5.895, 7.261, 12.447], [10.489, 1.35, 7.365], [3.357, 1.663, 6.085], [3.214, 3.883, 12.448], [8.288, 2.269, 6.445], [1.366, 2.834, 16.248], [2.631, 5.357, 12.408], [5.07, 6.133, 11.589], [7.998, 8.26, 10.31], [9.252, 4.658, 5.595], [2.946, 2.609, 7.366], [0.332, 9.541, 5.934], [6.639, 7.157, 13.891], [2.288, 4.052, 7.694], [7.985, 3.82, 6.127], [8.599, 2.178, 9.081], [9.245, 2.401, 10.529], [4.647, 9.438, 7.166], [2.795, 10.279, 9.233], [0.233, 6.815, 5.912], [1.908, 10.267, 7.884], [6.268, 4.406, 8.37], [8.918, 1.454, 7.684], [4.84, 5.424, 5.763], [0.676, 2.438, 14.75], [10.433, 8.205, 8.161], [7.154, 4.983, 12.375], [6.322, 4.119, 9.956], [7.622, 9.087, 7.44], [9.151, 7.148, 10.236], [4.16, 0.255, 6.313], [5.475, 5.844, 8.337], [1.753, 2.395, 10.179], [4.175, 7.852, 6.919], [10.364, 5.351, 6.55], [8.543, 8.26, 6.388], [1.026, 4.237, 6.693], [5.905, 4.678, 11.436], [4.719, 8.422, 12.669], [4.233, 2.712, 5.169], [8.315, 1.642, 11.642], [5.255, 3.833, 5.784], [7.248, 5.007, 16.358], [5.895, 0.297, 24.509], [5.857, 2.195, 20.454], [5.898, 3.796, 24.519], [0.644, 0.295, 24.51], [7.628, 7.722, 16.769], [1.939, 9.037, 24.141], [5.524, 5.393, 18.645], [7.606, 5.243, 14.423], [8.665, 2.044, 22.75], [5.031, 0.292, 20.848], [0.411, 3.634, 13.771], [6.795, 9.359, 18.892], [8.336, 7.296, 24.562], [5.943, 5.543, 22.557], [6.863, 3.872, 17.855], [1.583, 7.173, 19.922], [5.94, 9.046, 22.552], [6.169, 5.477, 20.529], [-0.425, 0.278, 20.844], [4.622, 7.037, 20.883], [7.09, 7.287, 20.284], [5.944, 2.053, 22.555], [7.219, 3.826, 20.058], [6.611, 0.592, 17.817], [0.692, 5.541, 22.557], [1.942, 2.04, 24.143], [5.896, 7.298, 24.511], [5.63, 8.843, 20.428], [0.202, 1.806, 18.484], [7.191, 9.043, 24.136], [3.412, 9.039, 22.75], [9.778, 0.294, 23.036], [7.192, 2.042, 24.14], [5.506, 4.811, 14.394], [7.192, 5.543, 24.142], [1.94, 5.538, 24.145], [9.777, 7.293, 23.036], [3.085, 7.29, 24.568], [7.899, 1.599, 14.91], [3.09, 3.789, 24.569], [8.993, 3.462, 18.247], [4.526, 7.291, 23.04], [3.198, 7.751, 16.93], [3.414, 5.541, 22.757], [7.788, 8.668, 15.093], [0.644, 7.29, 24.512], [9.781, 3.794, 23.04], [10.078, 4.745, 16.311], [0.51, 8.981, 20.308], [8.336, 0.291, 24.561], [8.663, 9.045, 22.744], [9.79, 9.019, 18.674], [3.084, 0.285, 24.563], [0.694, 2.05, 22.556], [9.815, 7.488, 20.95], [5.492, 2.193, 18.536], [9.858, 1.702, 15.451], [0.089, 5.71, 20.214], [4.531, 3.793, 23.044], [9.986, 9.02, 15.287], [9.443, 2.079, 19.993], [1.223, 4.731, 18.633], [3.417, 2.043, 22.756], [0.69, 9.041, 22.554], [8.34, 3.792, 24.563], [4.526, 0.291, 23.038], [4.763, 3.853, 20.936], [8.231, 7.763, 18.621], [0.647, 3.793, 24.518], [8.138, 3.371, 14.234], [8.664, 5.543, 22.753], [6.142, 0.089, 12.219], [7.639, 1.266, 19.586], [5.771, 1.946, 14.58], [0.318, 4.952, 11.911], [4.592, 3.605, 16.648], [1.762, 8.941, 13.737], [3.181, 3.295, 14.007], [0.434, 7.159, 12.642], [4.754, 3.35, 14.952], [3.406, 6.356, 18.834], [6.03, 9.594, 14.7], [0.194, 3.706, 17.475], [7.243, 2.223, 16.733], [2.273, 10.155, 16.016], [8.002, -0.11, 16.41], [-0.537, 3.84, 20.875], [3.274, 9.382, 17.568], [0.283, 7.608, 14.381], [8.297, -0.087, 13.595], [2.507, 7.589, 11.61], [1.822, 9.811, 18.628], [0.025, 0.024, 17.012], [4.106, 8.651, 19.072], [4.73, -0.131, 17.222], [1.264, 6.646, 15.35], [9.214, 6.053, 18.876]]}, "notes_on_the_results": {"known_limit": "Where our DFT code holds a lanthanide's 4f shell in the core, it uses pslibrary's PAW files with an added f projector. That projector was set by agreement with VASP, so a repeat in VASP isn't wholly independent. "}, "run_times": ["melt and quench of 2 cells with the learned potential PET-MAD, 64 runs (170 atoms): 2,472 to 7,018 s each on 4 vCPUs (AMD EPYC, Intel Xeon).", "r²SCAN relaxation in our DFT code, 126 runs (170 atoms): 130 to 1,284 s each on 16 vCPUs (AMD EPYC, Intel Xeon).", "HSE06 single point in our DFT code, 4 runs (170 atoms): 498 to 1,972 s each on 16 vCPUs (AMD EPYC, Intel Xeon)."]}